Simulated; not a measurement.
{"material": "A free film of rock salt (Fm-3m) AlN with (100) faces, 8 layers of cations thick, in a 2×2 cell, at its crystal's own lattice, with 2 × (H2O taken up) on each face of the cell", "series": ["A free film of a compound in the phase rock salt (Fm-3m) with (100) faces, 8 layers of cations thick, in a 2×2 cell, at its crystal's own lattice, with 2 × (H2O taken up) on each face of the cell. What changes is the compound.", "A free film of rock salt (Fm-3m) AlN with (100) faces, 8 layers of cations thick, in a 2×2 cell, at its crystal's own lattice, with n × (H2O taken up) on each face of the cell. What changes is the number n.", "A free film of rock salt (Fm-3m) AlN with (100) faces, 8 layers of cations thick, in a 2×2 cell, at its crystal's own lattice, with both faces ended alike. What changes is the ending."], "method": "Plane-wave PAW DFT in VASP 6.6.1, with static nuclei and a 600 eV cutoff, on a neutral periodic film of Al32N32H8O4 with 14 Å of vacuum and a dipole correction. It was cut from the crystal's r²SCAN+rVV10 structure (indexed on a cell of 4.030, 4.030 and 4.030 Å at 90.0°, 90.0° and 90.0°), with a face of 5.699 × 5.699 Å at 90.0°. Energies are on a 2×2 k-mesh that is shifted off Γ. Levels are on a 3×3 one with Γ, which can miss a band's edge, and so are HSE06's energies, as differences from r²SCAN+rVV10's. One-shot HSE06 is HSE06's energy and levels on r²SCAN+rVV10's orbitals, without self-consistency. There is no vibrational energy, substrate or electrode. The learned potential PET-MAD, with an electrostatic term of ours, relaxed 826 arrangements of a face on 1 cut of the crystal, with the inside held, and then 46 whole films. It also relaxed 2 starts made from the forms that like films take at another thickness or strain, in a smaller cell or in a like compound. With steps from PET-MAD, r²SCAN+rVV10 relaxed 5 structures, and this is the lowest that keeps the phase. The others ended -0.47, +1.62, +1.63 and +1.64 eV from it. No larger cell was searched, and no other phase unless this film or a like one fell into it. Its cations were cut only as they can be in the face's smallest cell. Every atom was free, with no symmetry. The other functionals' values are single points on that structure and on its crystal's. By our own marks, a film keeps its phase if at most a twentieth of its middle layers' bonds break, as few are new, and as vectors they lie within 0.35 Å of the crystal's on average. A bond that moves by over 1.2 Å counts as broken.", "known_errors": ["r²SCAN+rVV10's adsorption energies of water, with no vibrations, against 10 heats measured on oxides' powders: 39% off on average (our mark is 25%), and 10 are too large in size; the changes between them are 59% off (mark 50%), and 26 of 33 go the right way. This missed our marks.", "r²SCAN+rVV10's adsorption energies of water and ammonia, with no vibrations, against 6 from thermal desorption off single faces of TiO2 and MgO: 24% off on average (our mark is 25%), and 5 are too large in size; the changes between them are 40% off (mark 50%), and 6 of 6 go the right way. This met our marks.", "r²SCAN+rVV10's surface energies with water, against 7 measured on powders: 62% off on average (our mark is 25%), and 0 are too large in size; the changes between them are 92% off (mark 50%), and 13 of 17 go the right way. This missed our marks.", "The crystals' ionisation energies in HSE06, one-shot or self-consistent, against 9 from photoemission on oxides and GaN: 7% off on average (our mark is 10%), and 3 are too large in size; the changes between them are 71% off (mark 50%), and 24 of 27 go the right way. This missed our marks.", "A search with twice the effort, from another seed, found a lower form, by over 0.02 J/m², in 3 of 34 films with an ending or moved ions that keep their phase. The largest gain was 0.09 J/m², or 8% of their mean surface energy.", "The records give the forms so found, but a film with no such start may have missed as much.", "With hydrogen on the faces, the levels depend on which of several nearly tied arrangements is lowest. In 33 of our first 94 watered films with several forms, those within 0.1 eV of each other differed by over 0.5 eV in the vacuum's step, and by up to 1.9 eV, or 30% of an ionisation energy.", "In PBEsol, Quantum ESPRESSO's energies for each area differ from VASP's by 1.1% on average, in 82 of our bare films.", "On average over the 39 of our bare AlN films that had both, one-shot HSE06 differs from self-consistent HSE06 by 0.2% in the energy for each area, +0.12 eV (+1.9%) in the ionisation energy and +0.01 eV (+0.3%) in the gap."], "doubts": ["Some of these results are doubtful; see the notes after them."], "thickness_at_the_crystal's_density_nm": 1.61, "r²SCAN+rVV10_phase": "Of the 144 bonds that its middle has as cut, it has broken 4, and it has made 0 new. As vectors they lie 0.08 Å from the crystal's. The coordination there is 6.0. So it keeps its phase. It is only metastable, as another film that was found lies 0.47 eV a cell (15 meV per cation) lower in r²SCAN+rVV10, at the same lattice. Of the 144 bonds that that one's middle has as cut, it has broken 74, and it has made 0 new. As vectors they lie 1.11 Å from the crystal's. The coordination there is 4.0. So it has left its phase, as it was cut. Of the compound's crystals that we calculated, each turned and strained to fit, the nearest to its middle is wurtzite (P6₃mc), with the atoms a root-mean-square 0.80 Å off, and the next is body-centred tetragonal (P4₂/mnm), at 0.86 Å. That is no close fit.", "energies": {"about": "The film's energy over that of its crystal and the gases, for the area of its two faces, so it's their mean. The cell takes up 4 H2O, as free molecules at 0 K.", "surface_energy_J_per_m2": {"r²SCAN+rVV10": -0.547, "r²SCAN": -0.732, "PBEsol": -0.41, "LDA": -0.615, "one-shot HSE06": -0.528}, "the_compound's_usual_phase": "wurtzite (P6₃mc)", "the_film's_energy_over_that_phase's_crystal_and_the_gases_meV_per_cation": {"r²SCAN+rVV10": 219.8, "r²SCAN": 238.3, "PBEsol": 155.3, "LDA": 110.1, "one-shot HSE06": 247.5}, "its_own_crystal's_part_of_that_meV_per_cation": {"r²SCAN+rVV10": 289.1, "r²SCAN": 331.0, "PBEsol": 207.2, "LDA": 188.1, "one-shot HSE06": 314.4}, "coverage": "6.16 × (H2O taken up) per nm²", "energy_of_the_change_from_the_bare_film_eV": {"for": "each (H2O taken up)", "r²SCAN+rVV10": -2.392, "r²SCAN": -2.303, "PBEsol": -1.948, "LDA": -2.355, "one-shot HSE06": -2.043, "methods_agree_on_the_sign": "yes"}}, "r²SCAN+rVV10_stress": {"about": "The film's stress beyond its crystal's, as the mean of its two faces. It's positive where a face would shrink, and x is along the cell's first axis.", "surface_stress_N_per_m": {"xx": 0.11, "yy": -3.25, "xy": -0.01}}, "levels_eV": {"the_top's_vacuum_over_the_bottom's": {"r²SCAN+rVV10": 0.0, "r²SCAN": 0.0, "PBEsol": 0.0, "LDA": 0.0}, "about_the_edges": "Against the vacuum beside each face. The film's own edges are its last filled and first empty levels, wherever in the film they lie. The crystal's edges are those of the bulk, placed by the mean potential at the middle layers' cations, so they leave out surface states and confinement.", "the_film's_own_edges": {"r²SCAN+rVV10": {"top": {"ionisation_energy": 1.5, "electron_affinity": 0.72}, "bottom": {"ionisation_energy": 1.5, "electron_affinity": 0.73}, "gap": 0.77}, "one-shot HSE06": {"top": {"ionisation_energy": 2.06, "electron_affinity": 0.75}, "bottom": {"ionisation_energy": 2.07, "electron_affinity": 0.75}, "gap": 1.31}}, "the_crystal's_edges": {"r²SCAN+rVV10": {"top": {"ionisation_energy": 1.31, "electron_affinity": -4.25}, "bottom": {"ionisation_energy": 1.31, "electron_affinity": -4.25}, "gap": 5.56}, "one-shot HSE06": {"top": {"ionisation_energy": 1.87, "electron_affinity": -4.12}, "bottom": {"ionisation_energy": 1.87, "electron_affinity": -4.12}, "gap": 5.98}}, "change_in_the_crystal's_ionisation_energy_from_the_bare_film_as_the_faces'_mean": {"r²SCAN+rVV10": -3.53, "one-shot HSE06": -3.52, "methods_agree_on_the_sign": "yes"}}, "r²SCAN+rVV10_structure": {"about": "Coordinations are Hoppe's effective ones, with their weighted bond lengths. An anion's charge is Bader's, with its hydrogens'. A face's anions are those down to 1.2 Å under its outer layer of cations.", "space_group_within_0.05_A": "P-1", "its_cut_leaves_two_like_faces": true, "the_crystal": {"coordination": 6.0, "bond_A": 2.015, "bader_charge_e": 2.47, "anions": ["4 N on 6 cations at 2.01 Å, -2.47 e"]}, "layers_of_cations_from_the_top": {"coordination": [4.3, 5.8, 6.0, 6.0, 6.0, 6.0, 5.8, 4.3], "bond_A": [1.864, 2.023, 2.015, 2.015, 2.015, 2.015, 2.023, 1.864], "bader_charge_e": [2.44, 2.47, 2.47, 2.47, 2.47, 2.47, 2.47, 2.44]}, "spacings_between_them_A": [2.395, 2.02, 2.013, 2.015, 2.013, 2.02, 2.395], "their_changes_from_the_crystal's_percent": [18.9, 0.3, -0.1, 0.0, -0.1, 0.3, 18.9], "each_face's_anions_and_any_foreign_ones_inside": {"top": ["2 N on 4 cations at 1.93 Å, -2.36 e", "2 NH2 on 2 cations at 1.90 Å, -0.85 e", "2 O on 4 cations at 1.94 Å, -1.72 e"], "bottom": ["2 N on 4 cations at 1.93 Å, -2.36 e", "2 NH2 on 2 cations at 1.90 Å, -0.85 e", "2 O on 4 cations at 1.94 Å, -1.72 e"]}, "cell_A": [[5.699, 0.0, 0.0], [0.0, 5.699, 0.0], [0.0, 0.0, 33.5]], "fractional_positions": {"H": "0.1430 0.5109 0.7913; 0.8549 0.0108 0.7912; 0.1434 0.9886 0.7912; 0.8544 0.4888 0.7912; 0.6044 0.7387 0.2088; 0.6045 0.2607 0.2088; 0.8930 0.2386 0.2087; 0.8929 0.7608 0.2087", "N": "0.9988 0.4998 0.7736; 0.9991 0.9998 0.7736; 0.2937 0.7497 0.7167; 0.7043 0.2497 0.7166; 0.4990 0.9997 0.6512; 0.4990 0.4997 0.6512; 0.9991 0.4998 0.6495; 0.9991 0.9998 0.6495; 0.7473 0.2498 0.5903; 0.2509 0.7498 0.5903; 0.7472 0.7498 0.5901; 0.2510 0.2498 0.5901; 0.9989 0.4998 0.5301; 0.9989 0.9998 0.5301; 0.4992 0.9998 0.5300; 0.4992 0.4998 0.5300; 0.2489 0.7498 0.4701; 0.2489 0.2498 0.4701; 0.7492 0.2498 0.4699; 0.7492 0.7498 0.4699; 0.4972 0.9998 0.4099; 0.0009 0.4998 0.4099; 0.4973 0.4998 0.4097; 0.0008 0.9998 0.4097; 0.7490 0.2498 0.3505; 0.7490 0.7498 0.3505; 0.2490 0.7497 0.3488; 0.2490 0.2497 0.3488; 0.4543 0.4997 0.2834; 0.0436 0.9997 0.2834; 0.7488 0.2497 0.2264; 0.7488 0.7497 0.2264", "Al": "0.9929 0.2498 0.7362; 0.0051 0.7498 0.7362; 0.4990 0.9997 0.7077; 0.4990 0.4997 0.7077; 0.7586 0.2498 0.6513; 0.2396 0.7498 0.6513; 0.7626 0.7498 0.6496; 0.2356 0.2498 0.6496; 0.4991 0.9998 0.5904; 0.4991 0.4998 0.5903; 0.9990 0.4998 0.5900; 0.9990 0.9998 0.5900; 0.2497 0.7498 0.5301; 0.7484 0.2498 0.5301; 0.2497 0.2498 0.5300; 0.7485 0.7498 0.5300; 0.9997 0.4998 0.4700; 0.4984 0.9998 0.4700; 0.9997 0.9998 0.4699; 0.4984 0.4998 0.4699; 0.7491 0.2498 0.4101; 0.7491 0.7498 0.4100; 0.2490 0.7498 0.4097; 0.2490 0.2498 0.4097; 0.9856 0.4998 0.3504; 0.5125 0.9998 0.3504; 0.9895 0.9998 0.3487; 0.5085 0.4998 0.3487; 0.2489 0.7497 0.2923; 0.2489 0.2497 0.2923; 0.7550 0.9997 0.2638; 0.7428 0.4997 0.2638", "O": "0.2614 0.2497 0.7107; 0.7366 0.7497 0.7107; 0.4865 0.9997 0.2893; 0.0113 0.4997 0.2893"}}, "notes_on_the_results": {"doubts": ["Any faces with which it leaves its phase are passed over, so its faces needn't be those that it has at other thicknesses.", "No barrier towards the lower film was calculated, so this one may only rest on a shoulder on the way there."]}, "run_times": ["a crystal's r²SCAN+rVV10 relaxation in VASP, with steps from PET-MAD, 4 runs (2 to 4 atoms): 84 to 162 s each on 8 vCPUs (AMD EPYC).", "a search of the faces with the learned potential PET-MAD, 5 runs (16 to 76 atoms): 121 to 778 s each on 16 vCPUs (AMD EPYC, Intel Xeon).", "a film's r²SCAN+rVV10 relaxation in VASP, with steps from PET-MAD (16 atoms): 259 s on 8 vCPUs (AMD EPYC).", "a film's r²SCAN+rVV10 relaxation in VASP, with steps from PET-MAD, 5 runs (76 atoms): 509 to 1,560 s each on 32 vCPUs (AMD EPYC, Intel Xeon).", "relaxations with the learned potential PET-MAD, 3 runs (76 atoms): 52 to 62 s each on 8 vCPUs (AMD EPYC).", "a film's single points in VASP, in r²SCAN+rVV10, r²SCAN, PBEsol and the LDA, with Bader's charges by critic2 (76 atoms): 607 s on 32 vCPUs (Intel Xeon).", "a film's one-shot HSE06 single point in VASP, after one in r²SCAN+rVV10 (76 atoms): 732 s on 32 vCPUs (AMD EPYC).", "a crystal's single points in VASP, in r²SCAN+rVV10, r²SCAN, PBEsol and the LDA, with Bader's charges by critic2, 4 runs (2 to 8 atoms): 86 to 229 s each on 8 vCPUs (AMD EPYC).", "a crystal's one-shot HSE06 single point in VASP, after one in r²SCAN+rVV10, 4 runs (2 to 8 atoms): 55 to 146 s each on 8 vCPUs (AMD EPYC).", "a film's single points in VASP, in r²SCAN+rVV10, r²SCAN, PBEsol and the LDA, with Bader's charges by critic2 (16 atoms): 239 s on 8 vCPUs (AMD EPYC).", "a film's one-shot HSE06 single point in VASP, after one in r²SCAN+rVV10 (16 atoms): 160 s on 16 vCPUs (AMD EPYC).", "a film's HSE06 single point in VASP, after one in r²SCAN+rVV10 (16 atoms): 544 s on 32 vCPUs (Intel Xeon).", "a crystal's HSE06 single point in VASP, after one in r²SCAN+rVV10 (2 atoms): 345 s on 16 vCPUs (AMD EPYC).", "a molecule's r²SCAN+rVV10 relaxation in VASP, and its single points in the other functionals (3 atoms): 457 s on 16 vCPUs (AMD EPYC).", "a crystal's r²SCAN+rVV10 relaxation in VASP, with steps from PET-MAD (8 atoms): 309 s on 16 vCPUs (AMD EPYC)."]}